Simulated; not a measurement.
{"what": "the N 1s and C 1s XPS lines at a defect", "defect": "a dangling bond on C, backed by three C (a C on a Si site of the top layer)", "passivant": "N in place of the C", "place": "1.1 Å into the 4H-SiC from interface 1, the Si face, (0001), of 4H-SiC under SiO₂", "stack": "SiO₂ on the polar faces of 4H-SiC (model 4)", "series": ["XPS lines: one dangling bond's passivants (at H183, a dangling bond on C, backed by three C (a C on a Si site of the top layer)) in a stack of SiO₂ on the polar faces of 4H-SiC (model 4), by the passivant"], "model": "The clean cell has 280 atoms and is 11.1 × 11.1 Å in the plane. It repeats 15 Å of 4H-SiC and 11 Å of amorphous SiO₂, with no vacuum. In the plane the 4H-SiC has r²SCAN's lattice constant (a = 3.078 Å). The film is one small, fully bonded network of about 2.3 g/cm³, which stands in for the glass. Interface 1 has 11 Si–O bonds to the film, with one C adatom on a hollow between three Si (the H3 site) and one C atom on a Si site of the top plane. Interface 2 has six C–Si and three C–O bonds to the film. The cell is one of 48 networks that were annealed by switching bonds under a model of springs, with eight H atoms on chosen sorts of site. The learned potential PET-MAD relaxed the lowest, and r²SCAN chose among eight for a low energy, a clean gap, a small field in the channel and a usual density. The cell was aged until 47 anneals and pushes with PET-MAD proposed nothing that r²SCAN put 0.01 eV lower. r²SCAN then relaxed its atoms and its period. A real interface has many local structures, and this is only one.", "method": "XPS binding energies by ΔSCF in VASP 6.6.1, with plane waves to 420 eV and PAW potentials, in the screened hybrid HSE06, the meta-GGA r²SCAN and the GGA PBEsol, each self-consistent. A binding energy is the total energy with one core electron taken from one atom, less the ground state's, with the atoms held. The valence electrons relax about the hole. The hole is spherical and has no spin, and the other core electrons are frozen, so there are no multiplets, spin–orbit splittings, satellites or widths. The structures were relaxed beforehand in our DFT code's HSE06. The runs have the one k-point (¼, ¼, ¼). The electron leaves the cell, and the hole's periodic images are removed by this study's own solution of Komsa and Pasquarello's model, with the layers' calculated optical permittivities. That leaves a lone hole at its nearest interface, with the thick layer on each side going on for ever, and with any layer of under 8.5 Å between them as it is. No layer has free carriers. The defect has the lowest form that a search found near its site, from starts that were built by rule or proposed by learned potentials. It's named as it was built, and its bonds show what it became. Only a few of the added and near atoms have a hole. Most near ones were picked for a bond to an added atom or for the largest change of their potential in our DFT code, so they aren't typical. Each charge has the spin that a search for lower electronic states found in our DFT code, and keeps it with the hole. Of the charges that stayed at the defect, those given are up to three that HSE06 has lowest as the Fermi level crosses the gap of 4H-SiC, with the one at its top, and the neutral one of a bare O vacancy. None under −4 was tried, and those over +4 only for some impurities and added protons. The defect's own images are removed by that model too, with static permittivities, and its cell is lined up with the clean stack at the far atoms. The PAW files are C, H, N, O and Si_GW. VASP's warning from BRMIX comes once, as a charged cell's run starts from neutral atoms' densities, and is harmless there. Where mixing didn't settle, a run went on by direct minimisation, and any error from FEXCP is that first try's.", "known_errors": "Against measurements, this study's HSE06 values (r²SCAN's at metals) were off on average by 0.32 eV (28.4%) in 55 shifts of atoms at interfaces or defects (with the right sign in 50 of the 51 of 0.3 eV or more), 0.33 eV (12.1%) in 16 shifts between layers (with the right sign in 16 of the 16 of 0.3 eV or more) and 0.42 eV (42% of a typical shift of 1 eV) in 38 lines counted from another element's or from a metal's Fermi level. Our marks are 25% with nine right signs in ten for each of the first two groups, and 0.5 eV for the third. By those, the first misses. Without GeO₂'s values, whose miss led us to change Ge's PAW file, the first group was 0.29 eV (26.6%) off, and the first misses. 49 more measured values have no calculated one. A measured peak's assignment to a bonding is itself often inferred, and some were measured on another shell, as Ga's and Ge's 3d. As a test of the frozen core, HSE06's shifts between gas molecules were set against all-electron ΔSCF in PySCF: N 1s was, on average over 5 shifts, 0.07 eV (2%) off; C 1s was, on average over 6 shifts, 0.09 eV (2%) off, mostly too large. In r²SCAN, a cell of twice the area moved six shifts in three clean stacks by up to 0.04 eV (4% of a shift of 1 eV), and a 4 × 4 mesh of k-points by up to 0.01. A shift between two layers includes this model's interface dipole. Its error can only be judged from the band offsets, which have the functional's own error too. In our DFT code's HSE06 its barrier for holes from 4H-SiC into amorphous SiO₂, at its (0001) face, is 0.30 eV (11%) under the median of 4 laboratories' measurements, which span 1.1 eV. Over this study's defects the size checks average 0.02, 0.03 and 0.07 eV at charges 0, ±1 and ±2 (about 9, 3 and 6% of the initial-state changes), though far-reaching forms have none. At ±3 and ±4, where few have one, the correction for the defect's images averages 0.4 eV (25%). No higher charge has one, so those are the least sure. ", "notes": ["An unpaired electron splits the lines of the atoms that it lies on, and the values are of the mean.", "No value is given where it wasn't run, as r²SCAN's hole had drawn electrons into an empty level. That is so in HSE06 for N281 in charge +1.", "No value is given where the hole pulls an empty level under the filled ones, and draws electrons into it, which sudden photoemission need not do. That is so in r²SCAN and PBEsol for N281 in charge +1, C152 in charge +1 and C153 in charge +1."], "conventions": "A shift is positive where the binding energy is higher, and counts from a layer's mean line in the clean stack: C 1s from that of the 4H-SiC. A mean line is that of the layer's regular inner atoms, with their mean initial state and the mean screening of up to three of them. A shift's initial-state part is that of the core's Kohn–Sham level in the ground state, and its final-state part is the rest, which comes from how the hole is screened. Each binding energy is calculated as a difference from the same line in a gas, and put on an absolute scale by the measured N 1s at 405.56 eV in NH₃ (as given in Huang, J. Chem. Theory Comput., 20, 7990, 2024) and C 1s at 290.91 eV in CH₄ (as given in Huang, J. Chem. Theory Comput., 20, 7990, 2024). A shift uses no measured value. The valence edge of 4H-SiC is its bulk's, at the layer's middle in the clean stack, in each functional's own bands, and a crystal's includes spin–orbit coupling. Its distance from this cell's last filled level is our DFT code's, with r²SCAN's for PBEsol. A measurement from the Fermi level is higher by that level's height over the edge. An IAO charge is an atom's charge in our DFT code's intrinsic atomic orbitals, in HSE06, without the hole. Atoms keep their numbers in the clean stack. A depth counts from the plane that divides two layers, which an interface's own atoms can lie on either side of. Interface 1 is the Si face, (0001), of 4H-SiC under SiO₂. Interface 2 is the C face, (000-1), of 4H-SiC under SiO₂. Added atoms follow the last. A change is an atom's binding energy with the defect, less its own in the clean stack. Places in Å count from the defect's centre, with z across the layers.", "mean_lines_of_the_clean_stack": [{"line": "C 1s", "layer": "4H-SiC", "inner_atoms": 60, "of_which_a_hole_counts_in_the_mean": 1, "shift_eV": "the zero", "C 1s binding energy from the valence edge of 4H-SiC, eV": {"HSE06": 281.5, "r²SCAN": 281.8, "PBEsol": 282.25}, "standard_deviation_of_their_initial_state_shifts_in_PBEsol_eV": 0.08, "slope_of_the_layer's_initial_state_shifts_along_z_in_PBEsol_eV_per_nm": -0.07, "part of the line that is screening by the other layers, in the continuum model, eV": 0.04}], "the_same_atoms_in_the_clean_stack": [{"atom": "C152", "place": "1.3 Å into the 4H-SiC from interface 1", "bonds_angstrom": {"C169": 1.638, "Si166": 1.91, "Si137": 1.923, "Si177": 1.93}, "iao_charge": -0.79, "C 1s shift, eV": {"HSE06": 0.74, "r²SCAN": 0.72, "PBEsol": 0.69}, "parts_of_PBEsol's_shift_eV": {"initial_state": 0.59, "final_state": 0.1}}, {"atom": "C153", "place": "1.3 Å into the 4H-SiC from interface 1", "bonds_angstrom": {"C169": 1.638, "Si170": 1.903, "Si138": 1.908, "Si167": 1.927}, "iao_charge": -0.8, "C 1s shift, eV": {"HSE06": 0.64, "r²SCAN": 0.62, "PBEsol": 0.59}, "parts_of_PBEsol's_shift_eV": {"initial_state": 0.47, "final_state": 0.12}}], "with_the_defect": [{"charge": "+1", "net_spin_moment_mu_B": 1, "hirshfeld_spins_in_dft's_HSE06": {"N281": 0.47}, "Fermi levels at which our DFT code's HSE06 has it lowest of the charges that stayed at the defect, in eV over the valence edge of 4H-SiC where that layer comes nearest, in a gap of 3.13 eV": [0.0, 0.79], "place": "1.1 Å into the 4H-SiC from interface 1", "new_bonds_angstrom": {"C152–N281": 1.52, "C153–N281": 1.52, "C155–N281": 1.52}, "atoms_with_a_hole": [{"atom": "N281", "which": "added", "place": "1.1 Å into the 4H-SiC from interface 1", "bonds_angstrom": {"C153": 1.517, "C152": 1.522, "C155": 1.524}, "bond_angles_degrees": [118, 118, 118], "iao_charge": 0.04}, {"atom": "C152", "which": "bonded to the added N", "place": "1.3 Å into the 4H-SiC from interface 1", "bonds_angstrom": {"N281": 1.522, "Si166": 1.962, "Si177": 1.986, "Si137": 1.988}, "iao_charge": -0.65, "C 1s shift, eV": {"HSE06": 2.35}, "change_eV": {"HSE06": 1.61}}, {"atom": "C153", "which": "bonded to the added N", "place": "1.3 Å into the 4H-SiC from interface 1", "bonds_angstrom": {"N281": 1.517, "Si170": 1.956, "Si138": 1.971, "Si167": 1.984}, "iao_charge": -0.66, "C 1s shift, eV": {"HSE06": 2.24}, "change_eV": {"HSE06": 1.61}}], "near_atoms_angstrom": {"N281": [0.0, 0.0, 0.0], "C153": [-1.08, 1.03, -0.25], "C152": [-0.36, -1.46, -0.21], "C155": [1.45, 0.42, -0.2], "Si140": [1.69, 0.49, -2.17], "Si137": [-0.42, -1.7, -2.18], "Si138": [-1.26, 1.21, -2.2], "C124": [0.01, 0.0, -2.82], "Si173": [2.02, 2.22, 0.33], "Si170": [-0.82, 2.89, 0.32], "Si167": [-2.92, 0.68, 0.41], "Si166": [-2.13, -2.14, 0.31], "Si177": [0.86, -2.9, 0.42], "Si172": [2.94, -0.74, 0.46], "O233": [1.86, 2.32, 1.95], "O241": [-0.98, 2.82, 1.93], "O225": [-2.89, 0.43, 2.04]}, "PBEsol's initial-state changes of the near atoms' lines, with no hole, eV": {"C153 1s": 1.65, "C152 1s": 1.65, "C155 1s": 1.63, "Si140 2p": 0.63, "Si137 2p": 0.64, "Si138 2p": 0.64, "C124 1s": 0.58, "Si173 2p": 0.62, "Si170 2p": 0.61, "Si167 2p": 0.62, "Si166 2p": 0.63, "Si177 2p": 0.61, "Si172 2p": 0.6, "O233 1s": 0.44, "O241 1s": 0.43, "O225 1s": 0.45}}, {"charge": "0", "net_spin_moment_mu_B": 0, "Fermi levels at which our DFT code's HSE06 has it lowest of the charges that stayed at the defect, in eV over the valence edge of 4H-SiC where that layer comes nearest, in a gap of 3.13 eV": [0.79, 3.13], "place": "0.9 Å into the 4H-SiC from interface 1", "new_bonds_angstrom": {"C152–N281": 1.57, "C153–N281": 1.57, "C155–N281": 1.57}, "atoms_with_a_hole": [{"atom": "N281", "which": "added", "place": "0.9 Å into the 4H-SiC from interface 1", "bonds_angstrom": {"C153": 1.565, "C152": 1.566, "C155": 1.569}, "bond_angles_degrees": [114, 115, 115], "iao_charge": -0.25, "N 1s binding energy from the valence edge of 4H-SiC, eV": {"HSE06": 397.62, "r²SCAN": 397.96, "PBEsol": 398.31}}, {"atom": "C152", "which": "bonded to the added N", "place": "1.3 Å into the 4H-SiC from interface 1", "bonds_angstrom": {"N281": 1.566, "Si166": 1.933, "Si137": 1.937, "Si177": 1.956}, "iao_charge": -0.67, "C 1s shift, eV": {"HSE06": 1.38, "r²SCAN": 1.35, "PBEsol": 1.31}, "parts_of_PBEsol's_shift_eV": {"initial_state": 1.29, "final_state": 0.02}, "change_eV": {"HSE06": 0.64, "r²SCAN": 0.63, "PBEsol": 0.62}, "parts_of_PBEsol's_change_eV": {"initial_state": 0.7, "final_state": -0.08}}, {"atom": "C153", "which": "bonded to the added N", "place": "1.3 Å into the 4H-SiC from interface 1", "bonds_angstrom": {"N281": 1.565, "Si138": 1.925, "Si170": 1.925, "Si167": 1.952}, "iao_charge": -0.68, "C 1s shift, eV": {"HSE06": 1.28, "r²SCAN": 1.26, "PBEsol": 1.22}, "parts_of_PBEsol's_shift_eV": {"initial_state": 1.18, "final_state": 0.04}, "change_eV": {"HSE06": 0.65, "r²SCAN": 0.64, "PBEsol": 0.63}, "parts_of_PBEsol's_change_eV": {"initial_state": 0.71, "final_state": -0.08}}], "near_atoms_angstrom": {"N281": [0.0, 0.0, 0.0], "C152": [-0.36, -1.48, -0.37], "C153": [-1.09, 1.05, -0.4], "C155": [1.47, 0.42, -0.36], "Si140": [1.69, 0.48, -2.28], "Si137": [-0.41, -1.69, -2.3], "Si138": [-1.25, 1.21, -2.31], "C124": [0.01, 0.0, -2.96], "Si173": [2.02, 2.19, 0.18], "Si170": [-0.83, 2.87, 0.16], "Si167": [-2.9, 0.7, 0.25], "Si166": [-2.1, -2.13, 0.16], "Si177": [0.84, -2.89, 0.26], "Si172": [2.93, -0.71, 0.3], "O233": [1.87, 2.32, 1.81], "O225": [-2.9, 0.44, 1.89], "O241": [-0.97, 2.86, 1.79]}, "PBEsol's initial-state changes of the near atoms' lines, with no hole, eV": {"C152 1s": 0.7, "C153 1s": 0.71, "C155 1s": 0.7, "Si140 2p": -0.02, "Si137 2p": -0.02, "Si138 2p": -0.01, "C124 1s": 0.02, "Si173 2p": 0.1, "Si170 2p": 0.09, "Si167 2p": 0.08, "Si166 2p": 0.1, "Si177 2p": 0.1, "Si172 2p": 0.1, "O233 1s": 0.0, "O225 1s": -0.01, "O241 1s": -0.01}}], "agreement_of_the_functionals_on_the_changes": {"margin": 0.1, "all methods": {"on_each_atom's_sign": {"agree": 2, "disagree": 0}, "on_each_pair's_order": {"agree": 0, "disagree": 0, "too_close_to_tell": 1}}, "r²SCAN against HSE06": {"on_each_atom's_sign": {"agree": 2, "disagree": 0}, "on_each_pair's_order": {"agree": 0, "disagree": 0, "too_close_to_tell": 1}, "mean_difference": -0.01, "mean_absolute_difference_as_percent_of_the_mean_size": 1.6, "mean_absolute_difference_in_changes_between_atoms_as_percent_of_their_mean_size": null}, "PBEsol against HSE06": {"on_each_atom's_sign": {"agree": 2, "disagree": 0}, "on_each_pair's_order": {"agree": 0, "disagree": 0, "too_close_to_tell": 1}, "mean_difference": -0.02, "mean_absolute_difference_as_percent_of_the_mean_size": 3.1, "mean_absolute_difference_in_changes_between_atoms_as_percent_of_their_mean_size": null}}, "median minutes for one hole on 32 CPUs, with each functional starting from the last one's orbitals": {"PBEsol": 3.9, "r²SCAN": 4.0, "HSE06": 18.4}, "run_times": ["single points of the ground state in VASP, in PBEsol, then r²SCAN, then HSE06, 3 runs (279 to 280 atoms): 1,542 to 3,410 s each on 32 vCPUs (AMD EPYC).", "single points with a core hole in VASP, in PBEsol, then r²SCAN, then HSE06, 8 runs (279 to 280 atoms): 1,014 to 7,195 s each on 32 vCPUs (AMD EPYC, Intel Xeon).", "single points with a core hole in VASP, in PBEsol, then r²SCAN (279 atoms): 902 s on 32 vCPUs (AMD EPYC)."]}